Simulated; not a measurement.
{"formula": "Ba2HoCu3O6", "space_group": "P4/mmm", "property": "altermagnetism and spin splitting", "method": {"name": "r²SCAN+U (U = 3 eV on Cu)", "program": "our DFT code", "known_error": "Its classing of a given order agreed with a second analysis for all 137 antiferromagnets in our tests, so it is as sure as the calculated order and structure."}, "notes": ["The class leaves out the moments of the 4f electrons that are held in the core, and so holds only while those have no order of their own.", "The remaining notes are on the crystal's structure and ground state.", "Ho is calculated as trivalent, with its 4f electrons held in the core, so their moment and levels are left out. Its PAW file is pslibrary's, regenerated with an added f projector that was set by agreement with VASP.", "In our tests on ten oxides and oxychlorides of divalent Cu, the gap in r²SCAN with a U missed measured ones by 0.4 eV on average, and was from 1.0 too narrow to 0.4 too wide.", "r²SCAN+U can choose the wrong magnetic order, or give one to a crystal that really has none."], "structure": {"cell": {"a": 3.846, "c": 11.858}, "sites": [["Ba", "2g", 0, 0, 0.3048], ["Ho", "1a", 0, 0, 0], ["Cu", "1d", 0.5, 0.5, 0.5], ["Cu", "2h", 0.5, 0.5, 0.1364], ["O", "2h", 0.5, 0.5, 0.3472], ["O", "4i", 0, 0.5, 0.119]], "relaxed_in": "r²SCAN+U (U = 3 eV on Cu)", "starting_structure": "a calculated one from the Materials Project"}, "values": {"is_altermagnet_without_4f_moments": false, "largest_spin_moment_within_a_sphere_without_4f_moments_μB": 0.59}, "ground_state": {"method": "r²SCAN+U", "program": "our DFT code", "energy_above_hull_meV_per_atom": 0, "magnetic_order_without_4f_moments": "antiferromagnetic"}, "notes_on_the_results": {"notes": ["In the calculated order, spins are opposed in all of the Cu2–Cu2 pairs at 3.23 Å and in all at 3.85 Å. An element's sites are numbered as they come in the structure. The real crystal's pattern can be another.", "It isn't an altermagnet, since a translation takes one spin's atoms to the other's, which makes the two spins' bands the same at every k-point. None of the orders that were searched is one."]}}